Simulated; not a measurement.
{"material": "ZrPt₃ on Si(001)", "family": "metallic compounds on silicon and germanium", "design": {"semiconductor": "Si", "face": "(001)", "contact": "ZrPt3"}, "name": "ZrPt₃ on Si(001)", "semiconductor": "Si", "semiconductor_face": "(001)", "contact": "ZrPt3", "contact_structure": "relaxed from COD 1522858", "contact_space_group": "Pm-3m", "spin": "none, so any magnetic order is left out", "terminating_element": null, "segregated_element": null, "method": "Periodic cells of alternating semiconductor and contact, each with two interfaces and its own orientation of the contact, which takes the strain. The learned potential PET-MAD chose each cell's endings and arrangement. Our DFT code then relaxed all but the semiconductor's middle in r²SCAN (PAW, 480 eV). A barrier joins r²SCAN's Fermi level to the bulk's HSE06 band edges through the electrostatic potential in that middle, with spin–orbit coupling in the valence edge. It and the interface energy are means of the cell's two interfaces. The interface energy is against the bulk semiconductor and the strained contact, whose strain energy is the learned potential's, at the chemical potentials given, which are in the middle of any range that is left free, and against the pure element for any added atoms. That with no reservoir has each cell at the potentials that favour it least, of those that the two crystals allow. A relaxation has settled once its forces are under 0.12 eV/Å and the next step promises under 0.03 eV, or once they are under 0.35 eV/Å and two steps have gained under 0.03 eV.", "check_against_measurements": {"summary": "This method failed its comparison with measurements on such contacts. Against published barriers of 12 compound contacts on Si and Ge, half of them sputtered nitrides and most with one reading, it was 0.30 eV off (root mean square). The difference between two contacts was 0.36 eV off, which is worse than the 0.26 eV of predicting none, and had the right sign in only 7 of 18 pairs that differ by 0.2 eV or more. Three of the nitrides, including the worst miss, had an amorphous layer at the interface, which the calculation lacks, but it fails without them too. SiGe and interface energies are unchecked. So these values are this method's, and aren't known to be a real contact's.", "properties": {}}, "notes": ["every interface is clean and at 0 K; the search lets the outer 3 to 4 Å of each crystal mix, which for a reactive metal can take up most or all of the contact, as that may be only 11 Å thick", "the search is short and can miss the lowest arrangement, and the barriers have no image lowering or band bending", "the k-mesh is shifted to leave out the zone's centre, so states at a band's very edge aren't sampled; a negative barrier means that the Fermi level lies in the band, and its size is rough", "VASP supplied the band edges' small steps from the k-mesh to the true extrema, and the spin–orbit shift"], "caution": "Some of these results are doubtful; see the notes after them.", "electron_barrier_eV": 0.56, "hole_barrier_eV": 0.56, "hse06_band_gap_eV": 1.12, "interface_energy_J_per_m2": 0.01, "interface_energy_with_no_reservoir_J_per_m2": 0.54, "values_are": "means over the cells", "cells_without_a_result": 0, "barrier_standard_error_eV": 0.1, "barrier_standard_error_is": "from the 0.14 eV by which such a contact's cells usually scatter", "chemical_potentials_against_the_elements_eV": {"Si": 0.0, "Zr": -2.22, "Pt": -0.74}, "cells": [{"contact_face": "(110)", "contact_strains_percent": [1.4, -4.4], "area_angstrom2": 88.8, "formula": "Pt52Si112Zr16", "electron_barrier_eV": 0.62, "hole_barrier_eV": 0.5, "interface_energy_J_per_m2": 0.21, "rough_electron_barriers_at_the_semiconductors_upper_and_lower_faces_from_the_field_in_its_middle_eV": [0.79, 0.44], "k_mesh": [4, 2, 1], "largest_force_eV_per_angstrom": 0.079, "relaxation_settled": true, "thickest_mixed_layer_angstrom": 2.8, "contact_atoms": 68, "contact_atoms_over_3.6_angstrom_from_the_semiconductors": 31, "structure_from_the_learned_potential": {"lattice_angstrom": [[7.693, 0.0, 0.0], [0.0, 11.539, 0.0], [-0.438, -5.005, 37.592]], "species": ["Pt", "Pt", "Pt", "Pt", "Pt", "Pt", "Pt", "Pt", "Pt", "Pt", "Zr", "Zr", "Zr", "Pt", "Zr", "Si", "Pt", "Si", "Pt", "Pt", "Pt", "Pt", "Pt", "Si", "Si", "Si", "Si", "Si", "Si", "Pt", "Si", "Si", "Si", "Si", "Si", "Si", "Si", "Si", "Si", "Si", "Si", "Si", "Si", "Si", "Si", "Si", "Si", "Si", "Si", "Si", "Si", "Si", "Si", "Si", "Si", "Si", "Si", "Si", "Si", "Si", "Si", "Si", "Si", "Si", "Si", "Si", "Si", "Si", "Si", "Si", "Si", "Si", "Si", "Si", "Si", "Si", "Si", "Si", "Si", "Si", "Si", "Si", "Si", "Si", "Si", "Si", "Si", "Si", "Si", "Si", "Si", "Si", "Si", "Si", "Si", "Si", "Si", "Si", "Si", "Si", "Si", "Si", "Si", "Si", "Si", "Si", "Si", "Si", "Si", "Si", "Si", "Si", "Si", "Si", "Si", "Si", "Si", "Si", "Si", "Si", "Si", "Si", "Si", "Si", "Si", "Si", "Si", "Si", "Si", "Si", "Si", "Pt", "Si", "Pt", "Pt", "Pt", "Pt", "Pt", "Si", "Pt", "Si", "Zr", "Zr", "Zr", "Zr", "Pt", "Pt", "Pt", "Pt", "Pt", "Pt", "Pt", "Pt", "Pt", "Pt", "Pt", "Pt", "Pt", "Pt", "Pt", "Zr", "Zr", "Zr", "Zr", "Pt", "Pt", "Pt", "Pt", "Pt", "Pt", "Pt", "Pt", "Pt", "Pt", "Pt", "Pt", "Zr", "Zr", "Zr", "Zr"], "cartesian_positions_angstrom": [[2.147, 10.33, -15.933], [6.012, 1.681, -15.933], [2.121, 1.757, -15.902], [2.117, 4.585, -15.882], [5.968, 4.497, -15.867], [2.125, 7.562, -15.868], [5.987, 10.384, -15.84], [5.952, 7.597, -15.819], [4.01, 6.016, -14.457], [0.203, 6.015, -14.459], [0.216, 3.089, -14.388], [4.048, 3.016, -14.387], [0.209, 8.983, -14.306], [0.229, 0.282, -14.327], [4.073, 9.137, -14.266], [2.765, 0.238, -14.127], [5.14, 0.442, -13.574], [5.947, 5.101, -13.435], [2.104, 7.387, -13.078], [2.1, 4.504, -13.025], [5.95, 7.457, -12.953], [5.967, 3.012, -12.335], [1.688, 10.759, -12.17], [7.143, 0.198, -11.988], [3.851, 0.184, -11.644], [3.96, 7.566, -11.612], [0.231, 7.518, -11.601], [0.374, 3.902, -11.515], [3.779, 3.848, -11.505], [5.509, 9.954, -11.364], [3.186, 9.56, -10.651], [0.202, 9.571, -10.493], [7.561, 1.89, -10.34], [3.743, 1.957, -10.14], [3.94, 5.752, -10.131], [0.108, 5.736, -10.109], [5.904, 9.694, -9.0], [1.786, 1.881, -8.871], [5.724, 1.971, -8.855], [5.852, 5.768, -8.804], [2.013, 5.762, -8.779], [1.851, 9.592, -8.755], [5.797, 7.765, -7.573], [5.775, 0.009, -7.546], [1.903, 3.807, -7.486], [1.89, 0.004, -7.468], [5.772, 3.856, -7.45], [1.944, 7.668, -7.427], [3.853, -0.005, -6.146], [3.831, 3.833, -6.119], [3.896, 7.712, -6.132], [-0.03, -0.004, -6.119], [0.002, 3.843, -6.106], [-0.01, 7.705, -6.127], [3.846, 1.923, -4.76], [3.846, 5.77, -4.76], [3.846, 9.616, -4.76], [0.0, 1.923, -4.76], [0.0, 5.77, -4.76], [0.0, 9.616, -4.76], [5.77, 9.616, -3.4], [5.77, 1.923, -3.4], [5.77, 5.77, -3.4], [1.923, 9.616, -3.4], [1.923, 1.923, -3.4], [1.923, 5.77, -3.4], [5.77, 11.539, -2.04], [5.77, 3.846, -2.04], [5.77, 7.693, -2.04], [1.923, 11.539, -2.04], [1.923, 3.846, -2.04], [1.923, 7.693, -2.04], [0.0, 7.693, -0.68], [0.0, 0.0, -0.68], [0.0, 3.846, -0.68], [3.846, 7.693, -0.68], [3.846, 0.0, -0.68], [3.846, 3.846, -0.68], [0.0, 9.616, 0.68], [0.0, 1.923, 0.68], [0.0, 5.77, 0.68], [3.846, 9.616, 0.68], [3.846, 1.923, 0.68], [3.846, 5.77, 0.68], [1.923, 5.77, 2.04], [1.923, 9.616, 2.04], [1.923, 1.923, 2.04], [5.77, 5.77, 2.04], [5.77, 9.616, 2.04], [5.77, 1.923, 2.04], [1.923, 7.693, 3.4], [1.923, 11.539, 3.4], [1.923, 3.846, 3.4], [5.77, 7.693, 3.4], [5.77, 11.539, 3.4], [5.77, 3.846, 3.4], [3.846, 3.846, 4.76], [3.846, 7.693, 4.76], [3.846, 0.0, 4.76], [0.0, 3.846, 4.76], [0.0, 7.693, 4.76], [0.0, 0.0, 4.76], [3.803, 5.776, 6.114], [3.856, 9.616, 6.136], [3.836, 1.916, 6.126], [7.68, 5.779, 6.127], [7.72, 9.61, 6.119], [7.712, 1.917, 6.13], [5.726, 5.778, 7.445], [5.804, 9.606, 7.471], [1.932, 1.877, 7.538], [5.77, 1.942, 7.459], [1.898, 5.79, 7.522], [1.932, 9.614, 7.514], [5.66, 3.874, 8.8], [5.769, 7.675, 8.824], [1.834, 3.836, 8.843], [5.905, 11.555, 8.778], [2.046, -0.049, 8.959], [1.933, 7.724, 8.928], [3.742, 3.855, 10.189], [7.562, 3.868, 10.154], [-0.06, 7.681, 10.256], [7.749, 11.49, 10.303], [4.1, -0.162, 10.253], [3.907, 7.812, 10.287], [3.963, 1.862, 11.458], [7.27, 1.988, 11.515], [7.465, 5.73, 11.588], [3.788, 5.772, 11.61], [7.083, 9.583, 11.558], [2.395, 7.916, 12.279], [2.514, 10.362, 12.458], [4.667, 9.6, 11.813], [1.704, 1.042, 12.203], [1.71, 5.353, 12.974], [5.581, 2.463, 13.074], [5.617, 5.34, 13.073], [1.687, 3.042, 13.463], [0.573, 9.612, 13.699], [5.928, 9.686, 14.026], [3.697, 6.823, 14.392], [-0.177, 6.952, 14.35], [-0.243, 0.907, 14.403], [3.631, 1.003, 14.351], [3.564, 9.725, 14.522], [3.664, 3.926, 14.48], [7.458, 3.92, 14.519], [1.708, 5.463, 15.879], [5.559, 5.411, 15.935], [1.707, 8.254, 15.958], [1.7, 2.37, 15.878], [5.537, 2.462, 15.916], [5.541, 8.211, 15.93], [5.524, 11.202, 15.929], [1.672, 11.129, 15.951], [-0.217, 6.833, 17.337], [-0.235, 1.038, 17.354], [3.606, 6.813, 17.402], [3.594, 1.058, 17.383], [-0.222, 3.927, 17.355], [-0.218, 9.7, 17.328], [3.612, 3.936, 17.346], [3.584, 9.711, 17.426], [1.683, 5.366, 18.795], [1.681, 11.159, 18.841], [5.545, 5.368, 18.795], [5.527, 11.157, 18.816], [1.681, 2.502, 18.831], [1.686, 8.249, 18.837], [5.533, 2.492, 18.825], [5.541, 8.27, 18.795], [-0.259, 3.94, 20.276], [-0.243, 9.709, 20.234], [3.633, 3.949, 20.279], [3.618, 9.682, 20.288], [-0.245, 1.069, 20.296], [-0.253, 6.799, 20.224], [3.613, 1.056, 20.28], [3.64, 6.801, 20.27]]}, "structure_relaxed_in_r2scan": {"lattice_angstrom": [[7.693, 0.0, 0.0], [0.0, 11.539, 0.0], [-0.426, -5.016, 37.634]], "species": ["Pt", "Pt", "Pt", "Pt", "Pt", "Pt", "Pt", "Pt", "Pt", "Pt", "Zr", "Zr", "Zr", "Pt", "Zr", "Si", "Pt", "Si", "Pt", "Pt", "Pt", "Pt", "Pt", "Si", "Si", "Si", "Si", "Si", "Si", "Pt", "Si", "Si", "Si", "Si", "Si", "Si", "Si", "Si", "Si", "Si", "Si", "Si", "Si", "Si", "Si", "Si", "Si", "Si", "Si", "Si", "Si", "Si", "Si", "Si", "Si", "Si", "Si", "Si", "Si", "Si", "Si", "Si", "Si", "Si", "Si", "Si", "Si", "Si", "Si", "Si", "Si", "Si", "Si", "Si", "Si", "Si", "Si", "Si", "Si", "Si", "Si", "Si", "Si", "Si", "Si", "Si", "Si", "Si", "Si", "Si", "Si", "Si", "Si", "Si", "Si", "Si", "Si", "Si", "Si", "Si", "Si", "Si", "Si", "Si", "Si", "Si", "Si", "Si", "Si", "Si", "Si", "Si", "Si", "Si", "Si", "Si", "Si", "Si", "Si", "Si", "Si", "Si", "Si", "Si", "Si", "Si", "Si", "Si", "Si", "Si", "Si", "Pt", "Si", "Pt", "Pt", "Pt", "Pt", "Pt", "Si", "Pt", "Si", "Zr", "Zr", "Zr", "Zr", "Pt", "Pt", "Pt", "Pt", "Pt", "Pt", "Pt", "Pt", "Pt", "Pt", "Pt", "Pt", "Pt", "Pt", "Pt", "Zr", "Zr", "Zr", "Zr", "Pt", "Pt", "Pt", "Pt", "Pt", "Pt", "Pt", "Pt", "Pt", "Pt", "Pt", "Pt", "Zr", "Zr", "Zr", "Zr"], "cartesian_positions_angstrom": [[2.144, 10.361, -15.938], [6.032, 1.714, -15.936], [2.135, 1.795, -15.924], [2.114, 4.626, -15.912], [5.98, 4.557, -15.92], [2.118, 7.586, -15.912], [6.002, 10.415, -15.855], [5.95, 7.638, -15.852], [4.015, 6.042, -14.5], [0.194, 6.053, -14.499], [0.244, 3.101, -14.37], [4.053, 3.048, -14.39], [0.227, 9.023, -14.268], [0.246, 0.31, -14.337], [4.085, 9.189, -14.254], [2.733, 0.281, -14.132], [5.107, 0.489, -13.58], [5.939, 5.128, -13.501], [2.106, 7.391, -13.131], [2.106, 4.54, -13.025], [5.948, 7.459, -12.975], [5.963, 3.088, -12.393], [1.695, 10.868, -12.107], [7.112, 0.217, -12.024], [3.889, 0.194, -11.644], [3.928, 7.61, -11.618], [0.255, 7.542, -11.612], [0.384, 3.859, -11.533], [3.782, 3.817, -11.515], [5.532, 9.952, -11.326], [3.205, 9.596, -10.628], [0.236, 9.588, -10.508], [7.602, 1.862, -10.327], [3.731, 1.952, -10.109], [3.913, 5.754, -10.169], [0.093, 5.726, -10.159], [5.917, 9.69, -8.981], [1.795, 1.849, -8.829], [5.739, 1.967, -8.861], [5.837, 5.753, -8.836], [1.993, 5.755, -8.8], [1.859, 9.588, -8.738], [5.799, 7.744, -7.58], [5.779, 0.014, -7.543], [1.904, 3.805, -7.491], [1.895, -0.012, -7.432], [5.775, 3.856, -7.462], [1.933, 7.655, -7.43], [3.863, -0.008, -6.135], [3.834, 3.834, -6.125], [3.894, 7.708, -6.137], [-0.032, -0.005, -6.108], [0.003, 3.845, -6.11], [-0.015, 7.699, -6.124], [3.846, 1.923, -4.76], [3.846, 5.77, -4.76], [3.846, 9.616, -4.76], [0.0, 1.923, -4.76], [0.0, 5.77, -4.76], [0.0, 9.616, -4.76], [5.77, 9.616, -3.4], [5.77, 1.923, -3.4], [5.77, 5.77, -3.4], [1.923, 9.616, -3.4], [1.923, 1.923, -3.4], [1.923, 5.77, -3.4], [5.77, 11.539, -2.04], [5.77, 3.846, -2.04], [5.77, 7.693, -2.04], [1.923, 11.539, -2.04], [1.923, 3.846, -2.04], [1.923, 7.693, -2.04], [0.0, 7.693, -0.68], [0.0, 0.0, -0.68], [0.0, 3.846, -0.68], [3.846, 7.693, -0.68], [3.846, 0.0, -0.68], [3.846, 3.846, -0.68], [0.0, 9.616, 0.68], [0.0, 1.923, 0.68], [0.0, 5.77, 0.68], [3.846, 9.616, 0.68], [3.846, 1.923, 0.68], [3.846, 5.77, 0.68], [1.923, 5.77, 2.04], [1.923, 9.616, 2.04], [1.923, 1.923, 2.04], [5.77, 5.77, 2.04], [5.77, 9.616, 2.04], [5.77, 1.923, 2.04], [1.923, 7.693, 3.4], [1.923, 11.539, 3.4], [1.923, 3.846, 3.4], [5.77, 7.693, 3.4], [5.77, 11.539, 3.4], [5.77, 3.846, 3.4], [3.846, 3.846, 4.76], [3.846, 7.693, 4.76], [3.846, 0.0, 4.76], [0.0, 3.846, 4.76], [0.0, 7.693, 4.76], [0.0, 0.0, 4.76], [3.806, 5.771, 6.12], [3.836, 9.612, 6.127], [3.812, 1.919, 6.121], [7.692, 5.774, 6.13], [7.724, 9.608, 6.108], [7.702, 1.923, 6.13], [5.738, 5.769, 7.444], [5.795, 9.584, 7.428], [1.915, 1.881, 7.54], [5.746, 1.942, 7.443], [1.906, 5.795, 7.536], [1.922, 9.61, 7.525], [5.666, 3.862, 8.806], [5.777, 7.669, 8.805], [1.843, 3.836, 8.855], [5.831, 11.527, 8.711], [2.006, -0.044, 8.953], [1.954, 7.724, 8.948], [3.758, 3.87, 10.212], [7.567, 3.836, 10.177], [-0.056, 7.662, 10.245], [7.655, 11.472, 10.234], [4.06, -0.16, 10.222], [3.947, 7.838, 10.29], [3.96, 1.842, 11.455], [7.287, 1.919, 11.513], [7.464, 5.724, 11.585], [3.804, 5.82, 11.628], [7.064, 9.566, 11.543], [2.377, 7.895, 12.286], [2.502, 10.383, 12.467], [4.643, 9.625, 11.835], [1.72, 1.082, 12.283], [1.705, 5.345, 13.001], [5.597, 2.487, 13.058], [5.629, 5.354, 13.095], [1.703, 3.05, 13.538], [0.556, 9.615, 13.672], [5.932, 9.701, 13.993], [3.691, 6.848, 14.388], [-0.145, 6.965, 14.35], [-0.215, 0.926, 14.39], [3.662, 1.017, 14.34], [3.594, 9.762, 14.517], [3.677, 3.956, 14.508], [7.468, 3.956, 14.546], [1.721, 5.48, 15.936], [5.568, 5.438, 15.963], [1.722, 8.287, 15.954], [1.713, 2.421, 15.932], [5.554, 2.477, 15.924], [5.559, 8.254, 15.932], [5.561, 11.215, 15.936], [1.687, 11.141, 15.95], [-0.21, 6.859, 17.349], [-0.223, 1.063, 17.37], [3.627, 6.835, 17.419], [3.624, 1.085, 17.396], [-0.214, 3.957, 17.379], [-0.201, 9.724, 17.346], [3.637, 3.965, 17.362], [3.609, 9.727, 17.416], [1.7, 5.391, 18.833], [1.704, 11.18, 18.842], [5.559, 5.394, 18.835], [5.54, 11.18, 18.832], [1.698, 2.53, 18.828], [1.704, 8.273, 18.85], [5.548, 2.515, 18.847], [5.558, 8.296, 18.812], [-0.234, 3.958, 20.304], [-0.223, 9.738, 20.244], [3.638, 3.971, 20.305], [3.636, 9.71, 20.301], [-0.227, 1.092, 20.307], [-0.232, 6.83, 20.259], [3.623, 1.084, 20.299], [3.66, 6.83, 20.318]]}}, {"contact_face": "(100)", "contact_strains_percent": [-4.4, -4.4], "area_angstrom2": 59.2, "formula": "Pt44Si68Zr12", "electron_barrier_eV": 0.5, "hole_barrier_eV": 0.61, "interface_energy_J_per_m2": -0.19, "depth_of_the_deepest_atom_whose_bonding_differs_from_the_bulks_angstrom": 4.1, "k_mesh": [4, 4, 1], "largest_force_eV_per_angstrom": 0.084, "relaxation_settled": true, "thickest_mixed_layer_angstrom": 2.9, "contact_atoms": 56, "contact_atoms_over_3.6_angstrom_from_the_semiconductors": 32, "structure_from_the_learned_potential": {"lattice_angstrom": [[7.693, 0.0, 0.0], [0.0, 7.693, 0.0], [-0.381, -3.78, 37.19]], "species": ["Zr", "Zr", "Zr", "Zr", "Pt", "Pt", "Pt", "Pt", "Pt", "Pt", "Pt", "Pt", "Pt", "Pt", "Pt", "Pt", "Si", "Si", "Si", "Si", "Si", "Si", "Si", "Si", "Si", "Si", "Si", "Si", "Si", "Si", "Si", "Si", "Si", "Si", "Si", "Si", "Si", "Si", "Si", "Si", "Si", "Si", "Si", "Si", "Si", "Si", "Si", "Si", "Si", "Si", "Si", "Si", "Si", "Si", "Si", "Si", "Si", "Si", "Si", "Si", "Si", "Si", "Si", "Si", "Si", "Si", "Si", "Si", "Si", "Si", "Si", "Si", "Si", "Si", "Si", "Si", "Pt", "Pt", "Si", "Si", "Si", "Pt", "Pt", "Si", "Si", "Si", "Si", "Si", "Pt", "Pt", "Pt", "Pt", "Pt", "Pt", "Pt", "Zr", "Pt", "Zr", "Zr", "Zr", "Pt", "Pt", "Pt", "Pt", "Pt", "Pt", "Pt", "Pt", "Pt", "Pt", "Pt", "Pt", "Zr", "Zr", "Zr", "Zr", "Pt", "Pt", "Pt", "Pt", "Pt", "Pt", "Pt", "Pt"], "cartesian_positions_angstrom": [[1.929, 3.856, -13.804], [5.775, 0.009, -13.803], [5.775, 3.856, -13.804], [1.928, 0.009, -13.804], [7.698, 5.778, -13.928], [3.852, 5.778, -13.922], [3.852, 1.932, -13.928], [7.698, 1.932, -13.929], [5.774, 1.933, -11.749], [1.927, 5.779, -11.748], [5.774, 5.779, -11.748], [1.928, 1.933, -11.749], [3.851, 3.856, -11.67], [7.698, 3.857, -11.67], [3.851, 0.011, -11.67], [7.698, 0.01, -11.67], [3.85, 5.782, -10.224], [7.697, 5.782, -10.224], [7.697, 1.936, -10.224], [3.85, 1.936, -10.223], [5.774, 5.773, -8.838], [1.928, 1.926, -8.838], [1.928, 5.773, -8.838], [5.774, 1.926, -8.838], [1.926, 7.696, -7.488], [5.773, 7.696, -7.487], [1.926, 3.849, -7.488], [5.772, 3.849, -7.487], [3.848, 3.847, -6.124], [3.848, 0.0, -6.124], [0.003, 3.847, -6.124], [0.003, 0.0, -6.124], [3.846, 5.77, -4.76], [3.846, 1.923, -4.76], [0.0, 5.77, -4.76], [0.0, 1.923, -4.76], [5.77, 1.923, -3.4], [5.77, 5.77, -3.4], [1.923, 1.923, -3.4], [1.923, 5.77, -3.4], [5.77, 3.846, -2.04], [5.77, 7.693, -2.04], [1.923, 3.846, -2.04], [1.923, 7.693, -2.04], [0.0, 0.0, -0.68], [0.0, 3.846, -0.68], [3.846, 0.0, -0.68], [3.846, 3.846, -0.68], [0.0, 1.923, 0.68], [0.0, 5.77, 0.68], [3.846, 1.923, 0.68], [3.846, 5.77, 0.68], [1.923, 5.77, 2.04], [1.923, 1.923, 2.04], [5.77, 5.77, 2.04], [5.77, 1.923, 2.04], [1.923, 7.693, 3.4], [1.923, 3.846, 3.4], [5.77, 7.693, 3.4], [5.77, 3.846, 3.4], [3.846, 3.846, 4.76], [3.846, 0.0, 4.76], [0.0, 3.846, 4.76], [0.0, 0.0, 4.76], [3.914, 5.76, 6.146], [3.862, 1.936, 6.126], [7.622, 5.735, 6.14], [7.704, 1.951, 6.099], [1.924, 5.67, 7.39], [5.799, 1.94, 7.448], [1.92, 2.06, 7.462], [5.759, 5.676, 7.649], [2.127, 7.692, 8.654], [5.796, 0.048, 8.808], [5.684, 3.675, 9.039], [2.5, 4.018, 9.127], [0.956, 5.819, 9.711], [1.506, 1.964, 10.002], [3.913, 0.445, 10.106], [7.576, 0.27, 10.308], [7.646, 3.7, 10.342], [4.124, 2.817, 10.619], [3.675, 5.696, 10.684], [7.328, 5.848, 11.664], [5.691, 2.096, 12.373], [1.182, 2.007, 12.389], [3.486, 7.283, 12.561], [3.493, 4.35, 12.658], [7.262, 0.278, 12.784], [7.331, 3.782, 12.86], [5.368, 5.849, 12.98], [1.595, 5.861, 13.003], [3.422, 1.968, 13.315], [7.303, 5.848, 14.984], [7.317, 1.993, 15.068], [1.689, 0.241, 14.907], [3.486, 5.848, 15.07], [5.24, 0.251, 14.916], [1.685, 3.766, 14.937], [5.28, 3.782, 14.966], [3.469, 3.913, 17.059], [3.468, 0.088, 17.048], [7.32, 3.926, 17.029], [7.318, 0.073, 17.027], [1.544, 5.846, 17.017], [1.557, 1.998, 17.063], [5.399, 5.847, 17.038], [5.386, 1.996, 17.067], [3.47, 5.847, 19.159], [3.47, 1.998, 19.133], [7.319, 5.846, 19.118], [7.318, 2.0, 19.164], [1.543, 3.929, 19.149], [1.541, 0.067, 19.145], [5.4, 3.929, 19.148], [5.401, 0.068, 19.15], [3.472, 3.92, 21.23], [3.472, 0.079, 21.23], [7.318, 3.924, 21.227], [7.318, 0.076, 21.227], [1.549, 5.845, 21.228], [1.552, 1.998, 21.234], [5.396, 5.844, 21.229], [5.392, 1.998, 21.235]]}, "structure_relaxed_in_r2scan": {"lattice_angstrom": [[7.693, 0.0, 0.0], [0.0, 7.693, 0.0], [-0.376, -3.777, 37.188]], "species": ["Zr", "Zr", "Zr", "Zr", "Pt", "Pt", "Pt", "Pt", "Pt", "Pt", "Pt", "Pt", "Pt", "Pt", "Pt", "Pt", "Si", "Si", "Si", "Si", "Si", "Si", "Si", "Si", "Si", "Si", "Si", "Si", "Si", "Si", "Si", "Si", "Si", "Si", "Si", "Si", "Si", "Si", "Si", "Si", "Si", "Si", "Si", "Si", "Si", "Si", "Si", "Si", "Si", "Si", "Si", "Si", "Si", "Si", "Si", "Si", "Si", "Si", "Si", "Si", "Si", "Si", "Si", "Si", "Si", "Si", "Si", "Si", "Si", "Si", "Si", "Si", "Si", "Si", "Si", "Si", "Pt", "Pt", "Si", "Si", "Si", "Pt", "Pt", "Si", "Si", "Si", "Si", "Si", "Pt", "Pt", "Pt", "Pt", "Pt", "Pt", "Pt", "Zr", "Pt", "Zr", "Zr", "Zr", "Pt", "Pt", "Pt", "Pt", "Pt", "Pt", "Pt", "Pt", "Pt", "Pt", "Pt", "Pt", "Zr", "Zr", "Zr", "Zr", "Pt", "Pt", "Pt", "Pt", "Pt", "Pt", "Pt", "Pt"], "cartesian_positions_angstrom": [[1.924, 3.851, -13.802], [5.77, 0.004, -13.802], [5.769, 3.851, -13.802], [1.923, 0.004, -13.802], [7.693, 5.774, -13.917], [3.846, 5.774, -13.914], [3.846, 1.927, -13.917], [7.693, 1.928, -13.914], [5.769, 1.928, -11.792], [1.923, 5.774, -11.793], [5.77, 5.774, -11.792], [1.924, 1.927, -11.793], [3.846, 3.851, -11.679], [7.693, 3.851, -11.68], [3.846, 0.004, -11.68], [7.693, 0.004, -11.68], [3.846, 5.774, -10.228], [7.693, 5.774, -10.228], [7.693, 1.927, -10.228], [3.846, 1.927, -10.228], [5.77, 5.772, -8.842], [1.923, 1.925, -8.841], [1.923, 5.772, -8.841], [5.77, 1.925, -8.842], [1.923, 7.695, -7.491], [5.77, 7.695, -7.493], [1.923, 3.848, -7.491], [5.77, 3.848, -7.493], [3.847, 3.847, -6.13], [3.847, 0.0, -6.13], [-0.001, 3.847, -6.13], [-0.001, 0.001, -6.13], [3.846, 5.77, -4.76], [3.846, 1.923, -4.76], [0.0, 5.77, -4.76], [0.0, 1.923, -4.76], [5.77, 1.923, -3.4], [5.77, 5.77, -3.4], [1.923, 1.923, -3.4], [1.923, 5.77, -3.4], [5.77, 3.846, -2.04], [5.77, 7.693, -2.04], [1.923, 3.846, -2.04], [1.923, 7.693, -2.04], [0.0, 0.0, -0.68], [0.0, 3.846, -0.68], [3.846, 0.0, -0.68], [3.846, 3.846, -0.68], [0.0, 1.923, 0.68], [0.0, 5.77, 0.68], [3.846, 1.923, 0.68], [3.846, 5.77, 0.68], [1.923, 5.77, 2.04], [1.923, 1.923, 2.04], [5.77, 5.77, 2.04], [5.77, 1.923, 2.04], [1.923, 7.693, 3.4], [1.923, 3.846, 3.4], [5.77, 7.693, 3.4], [5.77, 3.846, 3.4], [3.846, 3.846, 4.76], [3.846, 0.0, 4.76], [0.0, 3.846, 4.76], [0.0, 0.0, 4.76], [3.909, 5.766, 6.158], [3.864, 1.935, 6.139], [7.632, 5.737, 6.13], [7.694, 1.944, 6.104], [1.906, 5.639, 7.416], [5.798, 1.943, 7.474], [1.905, 2.077, 7.463], [5.774, 5.681, 7.631], [2.141, 7.706, 8.651], [5.801, 0.025, 8.837], [5.702, 3.714, 9.035], [2.549, 4.021, 9.122], [1.037, 5.841, 9.749], [1.515, 1.987, 9.992], [3.909, 0.436, 10.134], [7.594, 0.285, 10.321], [7.657, 3.721, 10.352], [4.158, 2.808, 10.606], [3.826, 5.588, 10.637], [7.353, 5.851, 11.657], [5.729, 2.088, 12.386], [1.171, 2.011, 12.396], [3.49, 7.293, 12.491], [3.475, 4.358, 12.652], [7.274, 0.26, 12.783], [7.338, 3.798, 12.85], [5.377, 5.854, 12.968], [1.606, 5.873, 12.996], [3.437, 1.982, 13.281], [7.292, 5.849, 14.99], [7.314, 1.983, 15.041], [1.732, 0.276, 14.835], [3.491, 5.845, 15.063], [5.204, 0.282, 14.843], [1.703, 3.751, 14.878], [5.262, 3.762, 14.908], [3.468, 3.909, 17.047], [3.468, 0.084, 17.029], [7.316, 3.929, 17.008], [7.319, 0.065, 17.01], [1.54, 5.844, 16.991], [1.553, 1.996, 17.038], [5.399, 5.847, 17.025], [5.385, 1.993, 17.046], [3.468, 5.846, 19.157], [3.469, 1.994, 19.109], [7.318, 5.843, 19.128], [7.316, 1.999, 19.155], [1.538, 3.93, 19.113], [1.536, 0.064, 19.108], [5.402, 3.931, 19.114], [5.404, 0.064, 19.117], [3.47, 3.917, 21.228], [3.47, 0.077, 21.228], [7.318, 3.921, 21.23], [7.317, 0.074, 21.23], [1.546, 5.844, 21.22], [1.551, 1.997, 21.217], [5.395, 5.843, 21.221], [5.39, 1.998, 21.219]]}}], "notes_on_the_results": {"notes": ["in all of its cells the two crystals have mixed, so the interface isn't abrupt: the barrier there is that of the mixed layer found, and not of the contact's own crystal and face, and the interface energy includes the heat of that reaction, as far as this thin cell and short search let it go", "the search could add or remove atoms at the chemical potentials given, as if from a reservoir, and the interface energy includes what that gained; had the two crystals been their only source, with pure elements left over, the same cells would give 0.54 J/m², or less if those elements reacted in turn"]}, "run_times": ["structure search with the learned potential PET-MAD, 5 runs (124 to 180 atoms): 745 to 1,460 s each on 16 vCPUs (AMD EPYC).", "r²SCAN relaxation in our DFT code, 2 runs (124 to 180 atoms): 100 to 298 s each on 16 vCPUs (AMD EPYC).", "r²SCAN single point in our DFT code (180 atoms): 718 s on 16 vCPUs (AMD EPYC).", "r²SCAN single point in our DFT code (124 atoms): 177 s on 16 vCPUs (AMD EPYC)."]}